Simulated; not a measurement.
{"formula": "Ca4P2Te", "space_group": "I-42d", "property": "surface energy and band edges", "of": {"face": "(1 1 0)", "terminations": ["half a plane of Te, with Ca at 0.63 Å beneath it as cut", "half a plane of Te, with Ca at 0.63 Å beneath it as cut"]}, "method": {"name": "r²SCAN+rVV10 on a slab, with HSE06 for the band edges that are marked so", "program": "dft", "known_error": "In our tests on ten faces, ionisation energies were on average 0.4 eV off in HSE06 and 0.8 in r²SCAN, and up to 1.1 and 1.7 too low (MgO), and seven faces' affinities 0.3 and 0.4 eV off on average, and up to 0.9 and 1.2; the surface energy is untested."}, "notes": ["The band edges are the crystal's own, and leave out the face's states in the gap, which either side may hold.", "The cut leaves half of one plane on each side, and a face that ends in a whole plane can have very different values.", "The cut breaks 14.2 Ca–P (2.96 to 3.27 Å) and 7.1 Ca–Te (3.07 to 3.30 Å) bonds per nm², for the two new faces together.", "The slab's two sides end in the same planes, but their atoms may lie differently, so its energy and stress are their means, and any pair of numbers has one for each.", "The slab is bare and stoichiometric. A learned potential (PET-OMat) chose its cut and starting positions, from which r²SCAN+rVV10 relaxed it, with its middle held. A reconstruction may have been missed.", "The values leave out spin–orbit coupling.", "The remaining notes are on the crystal's structure and ground state.", "The gap in r²SCAN+rVV10 is typically 20 to 30% too narrow, by our tests."], "values": {"mean_surface_energy_J_per_m2": 0.92, "ionisation_energy_eV": [4.2, 4.23], "electron_affinity_eV": [2.21, 2.23], "ionisation_energy_hse06_eV": [4.35, 4.38], "electron_affinity_hse06_eV": [1.94, 1.96], "empty_surface_states_below_conduction_bottom_eV": 0.82, "mean_tensile_surface_stress_averaged_over_directions_N_per_m": -0.4, "outer_atoms_move_out_from_slab_middle_A": [{"Te": 0.17}, {"Te": 0.22}]}, "structure": {"cell": {"a": 8.96, "c": 8.887}, "sites": [["Ca", "16e", 0.0725, 0.1725, 0.3199], ["P", "8d", 0.3721, 0.25, 0.125], ["Te", "4a", 0, 0, 0]], "relaxed_in": "r²SCAN+rVV10", "starting_structure": "a guess, made by putting other elements into another crystal's structure, and relaxing or resizing it with learned potentials", "slab": {"atoms": 84, "thickness_A": 19.0, "surface_cell": {"a": 7.74, "b": 14.76, "gamma": 99.6}}}, "ground_state": {"method": "r²SCAN+rVV10", "program": "dft", "energy_above_hull_meV_per_atom": 0, "magnetic_order": "none"}, "notes_on_the_results": {"notes": ["Another cut of this face gives 1.02 J/m²."]}, "run_times": {"this_property": ["The learned potential PET-OMat, first guess at the structure, which DFT may not use (14 atoms): 8 s on 4 vCPUs (AMD EPYC).", "The learned potential PET-OMat, screening and relaxations of candidate slabs, 4 runs (at most 128 atoms): from 41 s (1 face) to 4.6 min (12 faces) on 16 vCPUs (AMD EPYC), summing to 7.6 min.", "r²SCAN+rVV10 single point, 28 runs: from 15 s (14 atoms, 66 k-points) to 12 min (112 atoms, 21 k-points, cell with vacuum) on 16 vCPUs, summing to 71 min.", "r²SCAN+rVV10 single point, 5 runs: from 13 s (14 atoms, 54 k-points) to 62 s (28 atoms, 24 k-points) on 4 vCPUs (Intel Xeon), summing to 2.7 min.", "r²SCAN+rVV10 relaxation in a fixed cell, 8 runs (cell with vacuum): from 27 s (28 atoms, 9 k-points, 4 steps) to 4.0 min (84 atoms, 6 k-points, 6 steps) on 16 vCPUs (Intel Xeon), summing to 15 min.", "r²SCAN+rVV10 single point with band energies, 4 runs (cell with vacuum): from 2.1 min (42 atoms, 9 k-points, bands at 20 k-points) to 7.6 min (84 atoms, 8 k-points, bands at 17 k-points) on 16 vCPUs (Intel Xeon), summing to 21 min.", "r²SCAN+rVV10 single point with band energies (14 atoms, 3×3×3 k-mesh, bands at 1 k-point): 12 s on 4 vCPUs (Intel Xeon).", "HSE06 single point with band energies (14 atoms, 3×3×3 k-mesh, bands at 1 k-point): 32 s on 16 vCPUs (Intel Xeon).", "HSE06 single point, 3 runs (cell with vacuum): from 56 s (28 atoms, 4 k-points) to 2.8 min (56 atoms, 2 k-points) on 16 vCPUs (Intel Xeon), summing to 5.3 min.", "Together these used 32 vCPU-hours.", "These runs were for 7 cuts of its faces together."]}}